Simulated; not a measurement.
{"formula": "LaRh2Ga3", "space_group": "Cmcm", "property": "orbital make-up of the electronic states", "method": {"name": "r²SCAN, with Löwdin's projections of the states", "program": "our DFT code", "known_error": "In our tests on 61 crystals, our DFT code and VASP agreed within 0.05 eV on a centre and 1 point on a share nine times in ten, but another choice of orbitals often changes a share by 10 to 60% of itself, and typically moves a centre by 0.1 eV, or by 0.3 for an early metal's d and 0.7 for a metal's p."}, "notes": ["Our DFT code projects the states on free atoms' orbitals, made orthogonal by Löwdin's method, and our own script averages over energy, so counts and shares are approximate.", "A shell's centre is the mean energy of the middle 80% of its filled states, over all its element's atoms, and its marks are the means around their 10% and 90% points. Its count includes its share of the bonds, so a formally empty shell has one too.", "Energies are from the Fermi level, and states are counted down to −12 eV, or −17 for La 5d, Ga 4s and Ga 4p. A shell may have gaps between its marks, so its centre is a mean and needn't be a level. Weight in a distant band can pull a mark far out, and the centre too.", "Densities of states are of both spins, and are converged to about 5%, except beside narrow peaks and in dips. Those at the Fermi level are averaged over about 0.1 eV, so beside a steep edge they take in its tail.", "The rest of the states lies in shells that aren't named, such as most elements' outer s, or in no orbital, as between the atoms. Most metals' empty p shells aren't projected on, so their neighbours' counts and shares take in part of that weight.", "The d shell of La is wide enough to take in part of the neighbours' states, so its weight in the filled states and at the Fermi level can be too high.", "The f shell of La is empty in the free atom, so its count is mixed in from other states, and its weight in the filled states and at the Fermi level depends much on the projection."], "structure": {"cell": {"a": 9.848, "b": 7.852, "c": 5.648}, "sites": [["La", "4c", 0, 0.1548, 0.25], ["Rh", "8e", 0.2919, 0, 0], ["Ga", "4c", 0, 0.5513, 0.25], ["Ga", "8g", 0.1806, 0.7825, 0.25]], "relaxed_in": "r²SCAN", "starting_structure": "a calculated one from the Alexandria database"}, "values": {"filled_shells": {"La 5d": {"electrons_per_atom": 2.1, "centre_eV": -2.42, "lower_mark_eV": -6.9, "upper_mark_eV": -0.3}, "La 4f": {"electrons_per_atom": 0.2, "centre_eV": -1.71, "lower_mark_eV": -4.8, "upper_mark_eV": -0.2}, "Rh 4d": {"electrons_per_atom": 8.3, "centre_eV": -2.71, "lower_mark_eV": -4.7, "upper_mark_eV": -1.2}, "Ga 4s": {"electrons_per_atom": 1.1, "centre_eV": -7.0, "lower_mark_eV": -9.3, "upper_mark_eV": -3.0}, "Ga 4p": {"electrons_per_atom": 2.0, "centre_eV": -3.3, "lower_mark_eV": -7.3, "upper_mark_eV": -0.7}}, "states_at_the_fermi_level_per_eV_per_atom": 0.48, "mean_states_per_eV_per_atom_in_ranges_from_the_fermi_level": {"−1.5 to 0 eV": 0.58, "−0.3 to 0 eV": 0.44, "0 to 0.3 eV": 0.47, "0 to 1.5 eV": 0.52}, "shares_at_the_fermi_level_percent": {"Ga 4p": 32, "Rh 4d": 32, "La 5d": 24, "La 4f": 3, "Ga 4s": 3, "the rest": 6}, "states_at_the_fermi_level_per_eV_per_atom_of_its_element": {"La 5d": 0.69, "La 4f": 0.092, "Rh 4d": 0.45, "Ga 4s": 0.03, "Ga 4p": 0.3}}, "ground_state": {"method": "r²SCAN", "program": "our DFT code", "energy_above_hull_meV_per_atom": 12, "magnetic_order": "none"}, "notes_on_the_results": {"notes": ["Within 1.5 eV of the Fermi level the density of states, per eV and atom and averaged over about 0.1 eV, is highest (1.13) at the lower end of that range. Within 1.5 eV of the Fermi level it is lowest (0.38) at +0.40 eV."]}, "run_times": {"this_property": ["Our DFT code, r²SCAN single point with density of states (12 atoms, 252 k-points, 1,452-point k-mesh for the density of states): 34 s on 16 vCPUs (AMD EPYC)."]}}